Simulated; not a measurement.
{"title": "Li dissolved in ZrB₂", "series": ["Guests in ZrB₂, between the sites", "Guests in ZrB₂, on the Zr site", "Li in conducting borides, oxides and phosphides, between the sites", "Li in conducting borides, oxides and phosphides, on a metal's site"], "method": "Plane-wave PAW DFT in our DFT code, in a neutral periodic cell of the ideal crystal, of fixed size, at 0 K, with no zero-point energy or spin–orbit coupling. The learned potential PET-OMat-S 1.0 proposed starting structures, and gives none of the values. r²SCAN relaxed them with quicker settings: a 2×2×2 k-mesh, a smearing of 0.2 eV, coarser grids, larger cores for a host's late metals, and plane waves that fade out around 390 eV. r²SCAN's energies are single points at those structures, on a 5×5×5 mesh (interpolated from a coarser one) with that cutoff at 390 eV and a search for lower electronic and magnetic states, and are extrapolated from a smearing of 0.1 eV to none. PBEsol, RPBE and optB86b-vdW gave single points on the coarse mesh, with spin only where r²SCAN has moments and with those structures stretched to each one's own lattice, and take r²SCAN's correction for the mesh.", "definitions": "A solution energy is that of putting one guest atom in the crystal, and is positive where that costs energy. The guest comes from body-centred cubic Li. A removed host atom goes to a reservoir at either of two limits. Each is where the host meets that pure element (hexagonal close-packed Zr; α-rhombohedral B) or, if that comes first, where the other element's vacancies cost nothing. Each method has its own limits, which are named as in r²SCAN. These are outer bounds, which ignore antisites, the host's other compounds and any that the guest would form. A relaxation volume is by how much the defect would swell the crystal at a fixed shape (which the bulk modulus also assumes), from the cell's pressure. The strain energy is roughly what that swelling would take off the solution energy, and hasn't been taken off. A route's highest saddle includes the making of any vacancy, and so is its activation energy in equilibrium, along its easiest direction. Routes and sites that aren't listed aren't compared, and may be lower.", "known_errors": "These solution energies haven't been checked against measurements. Interstitials' barriers in compounds haven't been checked against measurements. In compounds, activation energies were on average 51% off the measured ones, and 9 of 10 were too high. That misses our mark for the values. In tests, a final mesh 1.6 times as dense moved 9 solution energies by 0.03 eV on average (0.9% of their size, and 0.06 eV at most). Cells of twice the size moved 15 solution energies by 0.05 eV on average (1.4% of their size, and 0.19 eV at most). VASP in our DFT code's place moved 9 solution energies by 0.01 eV on average (0.3% of their size, and 0.03 eV at most).", "doubts": ["Some of these results are doubtful; see the notes after them."], "host": {"name": "ZrB₂", "structure": "AlB₂ type", "space_group": "P6/mmm (191)", "r²SCAN lattice constants, Å": [3.168, 3.168, 3.551], "r²SCAN bulk modulus, GPa": 243, "supercell": "192 sites, at least 12.67 Å from their images", "formation energy, eV per atom": {"r²SCAN": -1.07, "PBEsol": -1.08, "RPBE": -1.0, "optB86b-vdW": -1.05}, "r²SCAN mean Bader charges, e": {"Zr": 1.65, "B": -0.83}, "r²SCAN chemical potentials, in eV from the pure elements'": {"Zr-rich": {"Zr": 0.0, "B": -1.6}, "B-rich": {"Zr": -3.2, "B": 0.0}}}, "sites": {"on the Zr site": {"solution energy, eV": {"against pure Zr": {"r²SCAN": 2.95, "PBEsol": 3.29, "RPBE": 2.9, "optB86b-vdW": 3.07}, "Zr-rich": {"r²SCAN": 2.95, "PBEsol": 3.29, "RPBE": 2.9, "optB86b-vdW": 3.07}, "B-rich": {"r²SCAN": -0.25, "PBEsol": 0.05, "RPBE": -0.09, "optB86b-vdW": -0.09}}, "agreement": "r²SCAN, PBEsol, RPBE and optB86b-vdW put its value against pure Zr from 2.90 to 3.29 eV, a spread of 13% of r²SCAN's value.", "in r²SCAN": {"guest's nearest atoms' distances, Å": {"B": [2.52, 2.52, 2.52, 2.52, 2.52, 2.52, 2.52, 2.52, 2.52, 2.52, 2.52, 2.52], "Zr": [3.14, 3.14, 3.14, 3.14, 3.14, 3.14]}, "guest's Bader charge, e": 0.88, "guest's Bader volume, Å³": 3.1, "guest's moment, μB": 0.0, "relaxation volume, Å³": -2.9, "those distances in the perfect crystal, Å": {"B": [2.55, 2.55, 2.55, 2.55, 2.55, 2.55, 2.55, 2.55, 2.55, 2.55, 2.55, 2.55], "Zr": [3.17, 3.17, 3.17, 3.17, 3.17, 3.17]}, "guest's distance from the site, Å": 0.0, "largest move of a host atom, Å": 0.03, "strain energy of the fixed cell, eV": 0.0, "atoms around the guest (x y z from it, Å)": "B 0.00 1.81 -1.76; B 1.56 0.90 -1.76; B 0.00 -1.81 -1.76; B -1.57 -0.90 -1.76; B 1.56 0.90 1.76; B 1.56 -0.90 -1.76; B -1.57 0.90 -1.76; B 0.00 1.81 1.76; B 1.56 -0.90 1.76; B -1.57 -0.90 1.76; B 0.00 -1.81 1.76; B -1.57 0.90 1.76; Zr 1.57 2.72 0.00; Zr 3.14 0.00 0.00; Zr -1.57 2.72 0.00; Zr 1.57 -2.72 0.00; Zr -1.57 -2.72 0.00; Zr -3.14 0.00 0.00"}}, "added, as an interstitial": {"solution energy, eV": {"r²SCAN": 5.79, "PBEsol": 5.81, "RPBE": 5.81, "optB86b-vdW": 5.74}, "agreement": "r²SCAN, PBEsol, RPBE and optB86b-vdW put it from 5.74 to 5.81 eV, a spread of 1% of r²SCAN's value.", "in r²SCAN": {"form": "The guest lies off the sites, 1.78 Å from the nearest.", "guest's nearest atoms' distances, Å": {"B": [1.89, 1.89, 1.89, 1.89, 1.89, 1.89], "Zr": [2.05, 2.05]}, "guest's Bader charge, e": 0.76, "guest's Bader volume, Å³": 1.9, "guest's moment, μB": 0.0, "relaxation volume, Å³": 9.3, "atoms around the guest (x y z from it, Å)": "B 0.00 1.89 0.00; B 1.64 0.95 0.00; B 0.00 -1.89 0.00; B -1.64 -0.95 0.00; B -1.64 0.95 0.00; B 1.64 -0.95 0.00; Zr 0.00 0.00 -2.05; Zr 0.00 0.00 2.05", "strain energy of the fixed cell, eV": 0.03}}}, "compared": {"Zr-rich": {"lowest of these sites": {"r²SCAN": "Zr site", "PBEsol": "Zr site", "RPBE": "Zr site", "optB86b-vdW": "Zr site"}, "each route's highest saddle over the guest on its lowest site, eV": {"as an interstitial": {"r²SCAN": 3.85, "PBEsol": 3.41, "RPBE": 3.88, "optB86b-vdW": 3.61}, "by Zr vacancies": {"r²SCAN": 10.16, "PBEsol": 10.77, "RPBE": 9.78, "optB86b-vdW": 10.29}}, "lowest of these routes": {"r²SCAN": "as an interstitial", "PBEsol": "as an interstitial", "RPBE": "as an interstitial", "optB86b-vdW": "as an interstitial"}}, "B-rich": {"lowest of these sites": {"r²SCAN": "Zr site", "PBEsol": "Zr site", "RPBE": "Zr site", "optB86b-vdW": "Zr site"}, "each route's highest saddle over the guest on its lowest site, eV": {"as an interstitial": {"r²SCAN": 7.05, "PBEsol": 6.65, "RPBE": 6.86, "optB86b-vdW": 6.77}, "by Zr vacancies": {"r²SCAN": 6.96, "PBEsol": 7.53, "RPBE": 6.79, "optB86b-vdW": 7.13}}, "lowest of these routes": {"r²SCAN": "by Zr vacancies", "PBEsol": "as an interstitial", "RPBE": "by Zr vacancies", "optB86b-vdW": "as an interstitial"}}}, "notes_on_the_results": {"doubts": ["In r²SCAN the guest and a vacancy on the Zr sites still repel by 0.53 eV when 5.49 Å apart. If that comes from the cell's size, that site's solution, binding and activation energies are off by up to as much.", "The route as an interstitial has doubts, which its own record lists.", "The route by Zr vacancies has doubts, which its own record lists."]}, "run_times": ["r²SCAN relaxation of the perfect supercell, in our DFT code (192 atoms): 78 s on 16 vCPUs (AMD EPYC).", "r²SCAN single points at the full cutoff, on the fine mesh with a search for lower electronic states, and on the coarse mesh, in our DFT code, 5 runs (192 to 193 atoms): 706 to 1,093 s each on 16 vCPUs (AMD EPYC, AMD EPYC 9755, Intel Xeon).", "single points in PBEsol, RPBE, optB86b-vdW, in our DFT code, 3 runs (192 to 193 atoms): 275 to 766 s each on 8 vCPUs (AMD EPYC, AMD EPYC 9755).", "relaxations of a reference crystal or molecule in each functional, in our DFT code, 8 runs (2 to 36 atoms): 6 to 49 s each on 8 vCPUs (AMD EPYC).", "a search for single sites' forms with the learned potential PET-OMat-S 1.0, which only proposes structures (192 atoms): 134 s on 4 vCPUs (Intel Xeon).", "r²SCAN relaxations of one site, in our DFT code (192 atoms): 81 s on 8 vCPUs (AMD EPYC).", "a search for forms and paths with the learned potential PET-OMat-S 1.0, which only proposes structures (193 atoms): 642 s on 8 vCPUs (Intel Xeon).", "a stretch of the search for the lowest path, which is many r²SCAN relaxations and elastic bands, in our DFT code, 2 runs (193 atoms): 426 to 2,979 s each on 16 vCPUs (AMD EPYC, Intel Xeon)."]}